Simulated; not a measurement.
{"formula": "Sc3Rh3Ga8", "space_group": "Immm", "property": "electric field gradients and quadrupole couplings", "method": {"name": "r²SCAN", "program": "dft", "known_error": "In our tests on 74 crystals, 83 quadrupole couplings of various elements lay typically 10% from the measured ones, and within 25% four times in five, though small ones can be far off."}, "notes": ["The gradients are for atoms at rest. Vzz is the tensor's principal value of largest size. A coupling is the size of eQVzz/h, for the isotope's tabulated quadrupole moment Q (Stone, IAEA, INDC(NDS)-0833, 2021). A site's number counts its element's sites in the structure's order."], "caution": "Some of these results are doubtful; see the notes after them.", "structure": {"cell": {"a": 4.052, "b": 9.617, "c": 11.99}, "sites": [["Sc", "2a", 0, 0, 0], ["Sc", "4i", 0, 0, 0.3325], ["Rh", "2d", 0.5, 0, 0.5], ["Rh", "4h", 0, 0.2164, 0.5], ["Ga", "8l", 0, 0.2858, 0.1257], ["Ga", "8l", 0, 0.373, 0.3319]], "relaxed_in": "r²SCAN", "starting_structure": "a guess, made by putting other elements into a known structure and scaling its cell"}, "values": {"sites": {"Sc1": {"Vzz_1e21_V_per_m2": 0.55, "asymmetry": 0.53, "isotope": "45Sc", "quadrupole_coupling_size_MHz": 2.91, "highest_NQR_line_MHz": 0.605}, "Sc2": {"Vzz_1e21_V_per_m2": -1.76, "asymmetry": 0.61, "isotope": "45Sc", "quadrupole_coupling_size_MHz": 9.37, "highest_NQR_line_MHz": 1.93}, "Rh1": {"Vzz_1e21_V_per_m2": -4.34, "asymmetry": 0.83}, "Rh2": {"Vzz_1e21_V_per_m2": -1.5, "asymmetry": 0.0}, "Ga1": {"Vzz_1e21_V_per_m2": -3.29, "asymmetry": 0.56, "Vzz_axis": "along a", "isotope": "69Ga", "quadrupole_coupling_size_MHz": 13.6, "highest_NQR_line_MHz": 7.14}, "Ga2": {"Vzz_1e21_V_per_m2": -5.61, "asymmetry": 0.23, "Vzz_axis": "towards a neighbouring Rh", "isotope": "69Ga", "quadrupole_coupling_size_MHz": 23.2, "highest_NQR_line_MHz": 11.7}}}, "ground_state": {"method": "r²SCAN", "program": "dft", "energy_above_hull_meV_per_atom": 81, "magnetic_order": "none"}, "notes_on_the_results": {"notes": ["By Löwdin's projections, Ga1's p orbital along the axis of Vzz holds 0.80 electrons, and the two across it 0.76 each on average; Ga2's p orbital along the axis of Vzz holds 0.85 electrons, and the two across it 0.76 each on average. These counts move charge from anions to cations, so they compare only between sites with like neighbours, and to about 0.03 electron. In our tests an imbalance of under 0.2 electron followed the gradient poorly.", "At Sc1, Sc2, Rh1 and Rh2, a coarser mesh of k-points may change the gradient by up to a quarter, or by 0.04 × 10²¹ V/m² where it is small.", "Where the asymmetry is near 1, Vzz's sign and axis say little."]}, "run_times": {"this_property": ["r²SCAN single point with electric field gradients, 2 runs (14 atoms): 15 s (375 k-points) and 23 s (864 k-points) on 16 vCPUs (AMD EPYC).", "r²SCAN single point (14 atoms, 375 k-points): 17 s on 16 vCPUs (AMD EPYC).", "Together these used 15 vCPU-minutes."]}}